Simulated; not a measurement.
{"formula": "CaBi4Si3O13", "space_group": "P6_3", "property": "refractive index and optical absorption", "method": {"name": "r²SCAN by independent particles, moved to HSE06's gap, without excitons, local fields, phonons or spin–orbit coupling", "program": "dft", "known_error": "In our tests on 54 crystals with direct gaps over 1.2 eV, it missed the refractive index measured below the gap by 3% on average, while Abbe numbers were about a quarter too high, and absorption near the edge was often only half the measured."}, "notes": ["If p, d or f levels of Bi form a band edge, spin–orbit coupling mixes them, which can brighten a weak or forbidden transition, though not one that parity forbids, and can shrink the spread between polarisations.", "The onsets share the error of HSE06's gap. In our tests on 56 compounds of Tl, Pb or Bi, HSE06 without spin–orbit coupling missed the measured gap by 0.5 eV on average, and was usually too wide.", "The remaining notes are on the crystal's structure and ground state.", "With spin–orbit coupling a gap in r²SCAN is usually too narrow, so it needn't be nearer the real one than the gap without."], "caution": "Some of these results are doubtful; see the notes after them.", "values": {"refractive_index_at_long_wavelengths": 2.05, "electronic_permittivity": 4.19, "refractive_index_at_589_nm": 2.1, "refractive_index_at_589_nm_by_polarisation": {"across c": 2.11, "along c": 2.07}, "birefringence_at_long_wavelengths": 0.03, "birefringence_at_589_nm": 0.037, "abbe_number": 29, "onset_of_direct_absorption_at_1_per_μm_eV": 4.89, "onset_above_band_gap_eV": 0.17, "onset_of_direct_absorption_at_10_per_μm_eV": 5.04, "direct_absorption_at_589_nm_per_μm": 0, "efficiency_of_an_ideal_solar_cell_0.5_μm_thick_by_direct_absorption_percent": 0.0}, "structure": {"cell": {"a": 9.638, "c": 7.073}, "sites": [["Ca", "2b", "1/3", "2/3", -0.0031], ["Bi", "2b", "1/3", "2/3", 0.4762], ["Bi", "6c", 0.0167, 0.2409, 0.7284], ["Si", "6c", 0.0259, 0.6194, 0.7608], ["O", "2a", 0, 0, 0.1712], ["O", "6c", 0.0759, 0.7428, 0.9411], ["O", "6c", 0.0928, 0.7469, 0.5828], ["O", "6c", 0.1272, 0.5265, 0.7651], ["O", "6c", 0.1649, 0.5032, 0.2512]], "relaxed_in": "r²SCAN", "starting_structure": "a guess, made by putting other elements into another crystal's structure, and relaxing or resizing it with learned potentials"}, "ground_state": {"method": "r²SCAN", "program": "dft", "energy_above_hull_meV_per_atom": 9, "magnetic_order": "none"}, "notes_on_the_results": {"notes": ["Every transition is moved up by 0.76 eV, which makes the least direct gap 4.89 eV, as in HSE06. The band gap in HSE06 is 4.72 eV, and without phonons nothing is absorbed between the two.", "The transition across r²SCAN's least direct gap, at M, is weak: its Kane energy 2|p|²/m is 0.19 eV, as a mean over polarisations (0.29 across c and 0.00 along c). The first transition at that point whose mean Kane energy is 1 eV or more lies 0.70 eV higher.", "Some polarisation reaches 1 per μm at 4.89 eV, and at 5.00 eV all of them do, a spread of 0.12 eV. By axis, it is first reached at 4.89 eV across c and 5.00 eV along c.", "Up to 12 eV, the mean ε₂, smoothed by 0.1 eV, has a peak of 7.4 at 6.9 eV.", "Spin–orbit coupling, which is left out, narrows the least direct gap by 0.79 eV, and may move the onsets by as much.", "The remaining notes are on the crystal's structure and ground state.", "The ground state's band edges weren't searched for again with spin–orbit coupling, so its gap with that may be too wide.", "Without spin–orbit coupling, a wide gap in r²SCAN of an oxide of Bi is typically within about 10% of the measured edge of absorption."]}, "run_times": {"this_property": ["HSE06 single point with band energies (42 atoms, 12 k-points, bands at 5 k-points): 1.9 min on 16 vCPUs (AMD EPYC).", "r²SCAN single point with independent-particle optics (42 atoms, 36 k-points, 293 bands, k·p interpolation between the k-points): 3.1 min on 4 vCPUs (AMD EPYC).", "r²SCAN single point with independent-particle optics (42 atoms, 36 k-points, 1 k-point for the optics, 81 empty bands): 89 s on 4 vCPUs (AMD EPYC).", "Together these used 48 vCPU-minutes."]}}